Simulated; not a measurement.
{"formula": "Fe3PdN", "space_group": "Pm-3m", "property": "electric field gradients and quadrupole couplings", "method": {"name": "r²SCAN", "program": "dft", "known_error": "In our tests on 74 crystals, none a known magnet or with a U, 83 quadrupole couplings lay typically 10% from the measured ones, but small ones can be far off, and in four salts with nearly degenerate d orbitals Fe's Mössbauer splittings were mostly 1.6 to 3 times too large."}, "notes": ["The gradients are for atoms at rest. Vzz is the tensor's principal value of largest size.", "The gradients are those of the magnetic state, whose order, uneven filling of the orbitals or slight distortion can give a site a gradient or an asymmetry that the structure's symmetry forbids. Where it makes a site's atoms differ, the largest is given.", "The remaining notes are on the crystal's structure and ground state.", "r²SCAN can give a metal moments that are too large, or that the real one lacks, and can choose the wrong order."], "structure": {"cell": {"a": 3.846}, "sites": [["Fe", "3c", 0, 0.5, 0.5], ["Pd", "1a", 0, 0, 0], ["N", "1b", 0.5, 0.5, 0.5]], "relaxed_in": "r²SCAN", "starting_structure": "a calculated one from the Materials Project"}, "values": {"sites": {"Fe": {"Vzz_1e21_V_per_m2": -4.94, "asymmetry": 0.0, "Vzz_axis": "along ⟨100⟩ (towards a neighbouring N)"}, "Pd": {"Vzz_1e21_V_per_m2": 0.0}, "N": {"Vzz_1e21_V_per_m2": 0.0}}}, "ground_state": {"method": "r²SCAN", "program": "dft", "energy_above_hull_meV_per_atom": 0, "magnetic_order": "ferromagnetic"}, "notes_on_the_results": {"notes": ["By Löwdin's projections, Fe's d orbitals hold 6.60 electrons, and dxy + dx²−y² − (dxz + dyz)/2 − dz² is +0.17, with z along the axis of Vzz. These counts move charge from anions to cations, so they compare only between sites with like neighbours, and to about 0.03 electron. A positive imbalance makes Vzz more positive, but uneven p orbitals, which aren't counted, often outweigh it."]}, "run_times": {"this_property": ["r²SCAN single point with electric field gradients, 2 runs (5 atoms, spin-polarised): 23 s (3,456 k-points) and 41 s (6,750 k-points) on 4 vCPUs (AMD EPYC).", "r²SCAN single point (5 atoms, 1,458 k-points, spin-polarised): 16 s on 4 vCPUs (AMD EPYC).", "Together these used 5.3 vCPU-minutes."]}}